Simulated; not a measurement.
{"formula": "ZnWO4", "space_group": "P2/c", "property": "point defect", "of": {"defect": "Al on Zn's site"}, "method": {"name": "r²SCAN supercell at one k-point, searched from several starting structures in PBEsol, relaxed in VASP, given its energies by single points in our DFT code, corrected for its size, and set against HSE06's band edges", "program": "VASP 6.6.1 for the supercells' structures, with our DFT code for their energies, our DFT code for the band edges and the permittivity, and pydefect 0.10.1 for the correction", "known_error": "Twenty donors' levels were 0.15 eV from measured ones on average, but the seven deeper than 0.1 eV were 0.4 off and the worst 1.4; formation energies were 0.5 eV off for Schottky and Frenkel pairs, nearly all in halides, and a like calculation of neutral oxygen vacancies was 0.8 eV off. All those tests but the oxygen vacancies' had VASP's energies for the supercells, and not our DFT code's. The cells weren't relaxed again in our DFT code, which would usually change the energies only slightly. A capture's relaxation and emission peak are more sensitive to that."}, "notes": ["Charges from +1 to −1 were calculated, in a supercell of 96 atoms whose images lie 11.0 Å apart. There, at one mean-value k-point, away from Γ, VASP relaxed eight defect structures with PBEsol, and then, with r²SCAN, the best at each charge that the defect held. A relaxation stops, often at its first step in the second functional, once it is predicted to gain under 4 meV more in the first or 8 meV in the second, and that gain is counted. One that runs out of steps may have up to 50 meV left. The size correction (after Kumagai and Oba) uses a static permittivity of 14 to 22 by axis.", "Only the nearest neighbours are listed, so longer bonds may be left out. In such a compound of W, HSE06's gap may be too wide as well as too narrow, and the levels' depths err with it. The edges' error also passes into the formation energies of charged states, and of those with a shallow or localised carrier.", "The remaining notes are on the crystal's structure and ground state.", "In a wide-gap oxide of Ti, V, Nb, Ta, Mo or W, the gap in r²SCAN is typically 0 to 15% below the measured edge of absorption, by our tests."], "caution": "Some of these results are doubtful; see the notes after them.", "values": {"host_band_gap_eV": 4.39, "stable_charges": [1, 0], "further_charges_may_be_stable": true, "transition_levels": [{"charges": "+1/0", "above_valence_band_eV": 3.94, "below_conduction_band_eV": 0.45, "kind": "electron localised at the defect"}], "formation_energy_with_fermi_level_at_valence_band_top_eV": {"+1": -2.88, "0": 1.06}, "formation_energy_with_fermi_level_in_mid_gap_eV": -0.68, "growth_for_these_energies": {"favours_the_defect": "most", "chemical_potentials_from_elements_at_0_K_eV": {"Al": -3.77, "Zn": -0.31}, "in_equilibrium_with": ["solid W₁₈O₄₉ from the Materials Project", "solid ZnAl₂O₄ from the Materials Project", "solid Zn₂W₃O₈ from our own calculations"]}, "unpaired_electrons": {"+1": 0, "0": 1}, "capture_of_a_carrier": {"charge_before": 0, "captures": "hole", "zero_phonon_line_eV": 3.94, "relaxation_energy_eV": 0.65, "mean_phonon_energy_meV": 84, "huang_rhys_factor": 7.8, "classical_barrier_to_nonradiative_capture_eV": 4.11, "emission_peak_if_radiative_eV": 3.28, "emission_width_at_300_K_eV": 0.57}}, "structure": {"cell": {"a": 4.675, "b": 5.725, "c": 4.912, "beta": 90.56}, "sites": [["Zn", "2e", 0, 0.1795, 0.25], ["W", "2f", 0.5, 0.683, 0.25], ["O", "4g", 0.2438, 0.124, 0.5969], ["O", "4g", 0.2832, 0.394, 0.0635]], "relaxed_in": "r²SCAN", "starting_structure": "a measured one from the Crystallography Open Database"}, "ground_state": {"method": "r²SCAN", "program": "our DFT code", "energy_above_hull_meV_per_atom": 0, "magnetic_order": "none"}, "notes_on_the_results": {"notes": ["Aligned by the mean electrostatic potential, HSE06's valence-band top lies 0.80 eV below r²SCAN's, and its conduction-band bottom 0.41 eV above r²SCAN's, whose gap is 3.18 eV with the supercell's settings. These values leave out spin–orbit coupling, which hardly changes the ground state's gap. Unless it is said below, a deep level stays put while those edges move, so its depth changes by that edge's shift.", "The formation energies and levels are from single points in our DFT code with r²SCAN, at the same k-point, on the structures that VASP relaxed: the perfect cell's and the defect's at a charge of +1, and also as the trapped electron distorts it. The elements' energies are our DFT code's too, as the chemical potentials are. The structures, the spins, the orbitals that decide which states count and the relaxation that follows a capture are VASP's. So are r²SCAN's own gap and band edges above, and the energy by which the perfect crystal traps a carrier, which therefore compares only roughly with the energies here.", "At the level (+1/0) the electron is localised on a single W (one with 6 O neighbours). Its energy is taken from the orbital that it fills, in the distorted cell with that orbital empty, since r²SCAN would spread it out, and moves with the conduction-band bottom from r²SCAN to HSE06. It isn't known whether the defect can turn negative, since no starting structure put a second electron into the first one's distortion.", "At a charge of +1, it has 6 O at 1.91 to 2.03 Å, where Zn had 6 O at 2.03 to 2.21 Å. At a charge of 0 the defect has the localised electron. 64% of its orbital is on one W. The W's 6 bonds to O, of 1.79 to 2.13 Å, lengthen by between 0.00 and 0.08 Å.", "At a charge of 0 the defect can capture a hole from the valence-band top, which frees 3.94 eV. The atoms then move, by 1.4 amu^½ Å in mass-weighted distance, and give 0.65 eV to phonons, so the emission peaks at 3.28 eV. Of that relaxation, 0.26 eV is the correction for the cell's size, mostly for the ions' polarisation beyond it. The motion and its forces are only those within the cell. By the forces that set off that motion, the phonons' mean energy is 84 meV, and so the Huang–Rhys factor is 7.8. That makes the band 0.55 eV wide at half its height in the cold, and 0.57 eV at 300 K. The two states' parabolas cross 4.1 eV up, which is the classical barrier to capture without light. Any error in HSE06's gap passes into these energies. Stiff modes rule the phonons' mean energy, so the Huang–Rhys factor is a lower bound. The hole is taken from its band's edge, though by this method it first traps itself in this crystal, by 0.41 eV, which would lower the zero-phonon line by as much. In our tests in GaN, this method's emission peaks were 0.15 to 0.9 eV too low.", "At a charge of −1 the extra electrons spread widely from each of the search's usual starting structures that settled in PBEsol, whose conduction band lies too low. A DX centre isn't ruled out.", "O₂ is taken as no richer than at 1000 K and 1 bar, and all else is at 0 K. With the Fermi level less than 2.88 eV above the valence-band top its energy is below zero, so it would form until it had pushed the Fermi level back.", "The remaining notes are on the crystal's structure and ground state.", "Learned potentials relaxed some other structures of this formula and put them higher, and DFT didn't calculate them, so one may still be lower."]}, "run_times": {"this_property": ["Our DFT code, r²SCAN single point, 4 runs: from 9 s (12 atoms, 72 k-points) to 54 s (96 atoms, 1 k-point) on 4 vCPUs (Intel Xeon), summing to 2.1 min.", "Our DFT code, HSE06 single point with band energies (12 atoms, 48 k-points, bands at 5 k-points): 36 s on 16 vCPUs (AMD EPYC).", "Our DFT code, r²SCAN single point with band energies, 2 runs (12 atoms, 160 k-points): 10 s (bands at 4 k-points) and 14 s (bands at 18 k-points) on 4 vCPUs (Intel Xeon).", "Our DFT code, r²SCAN DFPT Γ-point phonons, permittivity and Born charges with their ground state (12 atoms, 72 k-points, further k-points of its own for the field's response): 55 s on 4 vCPUs (Intel Xeon 6975P-C).", "pydefect, finite-size charge corrections, 16 runs: 2 to 4 s each on 4 vCPUs, summing to 42 s.", "Its runs, timed or not, include those on the perfect crystal, and any on an element, but not those behind its hull of competing phases."]}}